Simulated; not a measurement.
{"material": "amorphous Si₇₃Y₂₇ oxynitride with 34% N", "family": "silicate glasses and oxynitrides", "design": {"base": "Si", "second": "Y", "second_percent": 27, "third": null, "third_percent": 0, "fourth": null, "fourth_percent": 0, "nitrogen": 34}, "nominal_atomic_percent": {"N": 20.89, "O": 40.56, "Si": 28.14, "Y": 10.41}, "method": "One cell of this glass, which learned potentials quenched from the melt and DFT then relaxed. One cell's values scatter about the glass's. Springs kept the hot anions from pairing. So fast a quench leaves more disorder than a real glass has, and the composition may really crystallise or unmix. VASP then calculated the cells in r²SCAN+rVV10 at one k-point, without spin. A cell counts as relaxed if no force is over 0.15 eV/Å. A learned potential proposes how the ions follow a strain or a field, and directions in which it slides are pinned. That can leave one cell's modulus a fifth too high. The moduli are Voigt's averages, an upper bound. Neighbours are counted within 1.32 times the cation's usual distance to its three nearest anions, and their means are over the cations. The mean bond length averages each kind of bond's median. The formation energy is from the elements' crystals and molecules, whose runs had their own cutoff and k-meshes, with no correction. The electrons' responses are plain r²SCAN's. The spectrum is of independent electrons on a finer mesh, with the empty bands raised by HSE06's shift. Tauc's line is fitted where α is 30,000 to 200,000 per cm, and no gap is given where it ends well below the cells' lowest transitions. The index is at 633 nm, from ε∞ in a finite field, with that spectrum's dispersion.", "check_against_measurements": {"summary": "Against measurements on dense films and bulk glasses of oxides and oxynitrides, this method's mean error, and its root-mean-square error in a change, were: density 1% low and 5% (45 cases); Young's modulus 18% low and 21% (29 cases); index 1% high and 3% (34 cases); dielectric constant κ 3% low and 37% (76 cases); Tauc gap 13% low and 23% (31 cases, and 1 with no value). Over amorphous materials of all sorts, they were 1% high and 2% for 50 bond lengths, and 1% high and 13% for 53 coordination numbers. No formation energy or thermal conductivity was compared.", "properties": {"density": {"bar": "met", "least_change_taken_as_resolved": "12%"}, "Young's modulus": {"bar": "missed, with an error in a change of 21% (23% among films), against a bar of 11% and 64% for predicting no change", "least_change_taken_as_resolved": "26%"}, "refractive index": {"bar": "missed, with an error in a change of 4.1% among films, against a bar of 3.5% and 19% for predicting no change", "least_change_taken_as_resolved": "7%"}, "dielectric constant κ": {"bar": "missed, with an error in a change of 37% (45% among films), against a bar of 15% and 90% for predicting no change", "least_change_taken_as_resolved": "45%"}, "Tauc gap": {"bar": "missed, with an error in a change of 23%, against a bar of 9% and 39% for predicting no change", "least_change_taken_as_resolved": "26%"}, "mean bond length": {"bar": "missed, with an error in a change of 2.7% among films, against a bar of 2% and 22% for predicting no change", "least_change_taken_as_resolved": "4%"}, "mean coordination number": {"bar": "missed, with an error in a change of 13% (15% among films), against a bar of 10% and 69% for predicting no change", "least_change_taken_as_resolved": "17%"}}}, "atoms_in_the_cell": {"N": 20, "O": 39, "Si": 27, "Y": 10}, "density_g_per_cm3": 3.46, "youngs_modulus_gpa": 124.944, "mean_coordination": 4.622, "mean_bond_length_angstrom": 1.923, "formation_energy_ev_per_atom": -2.495, "bulk_modulus_gpa": 85.01, "shear_modulus_gpa": 49.777, "failures": [], "structure_from_the_learned_potential": {"cubic_cell_side_angstrom": 10.785, "positions_angstrom": {"N": [[8.712, 7.177, 3.513], [7.036, 9.309, 2.845], [1.953, 1.351, 7.209], [9.859, 1.209, 8.366], [0.878, 0.768, 2.654], [9.988, 8.666, 2.001], [10.59, 2.384, 0.417], [7.964, 7.688, 0.534], [6.999, 0.892, 8.545], [4.464, 2.522, 7.724], [3.675, 1.736, 5.012], [5.943, 3.202, 5.31], [9.524, 9.525, 9.811], [8.369, 2.625, 6.596], [1.774, 6.088, 8.029], [10.536, 9.386, 4.658], [10.37, 1.478, 4.964], [5.047, 8.034, 0.838], [3.508, 0.55, 9.563], [2.681, 8.497, 9.093]], "O": [[0.279, 4.342, 5.658], [2.704, 9.505, 0.747], [5.67, 9.282, 7.765], [0.247, 9.82, 7.417], [3.907, 7.563, 6.831], [1.581, 8.014, 6.285], [10.633, 4.364, 9.132], [8.147, 9.419, 7.433], [1.576, 5.569, 10.732], [6.165, 1.223, 3.199], [6.095, 6.976, 3.822], [7.899, 0.298, 4.806], [9.146, 4.676, 0.584], [0.807, 4.267, 2.324], [3.451, 4.291, 6.381], [4.437, 5.055, 8.955], [6.637, 9.558, 9.963], [4.796, 0.042, 1.316], [1.93, 10.658, 4.817], [6.845, 4.677, 7.475], [2.483, 3.226, 9.011], [1.001, 10.631, 9.823], [5.75, 3.195, 0.099], [8.63, 0.658, 2.2], [8.354, 3.127, 9.393], [7.78, 5.032, 4.999], [0.631, 6.912, 3.654], [8.135, 2.703, 3.941], [5.962, 6.876, 9.638], [5.501, 9.099, 5.176], [4.016, 4.979, 1.022], [5.891, 3.778, 2.648], [10.468, 6.905, 10.072], [9.877, 7.606, 6.549], [7.381, 7.291, 6.074], [4.198, 9.086, 3.051], [3.63, 10.184, 6.595], [8.389, 7.18, 8.677], [3.675, 2.55, 1.69]], "Si": [[0.155, 8.8, 6.215], [6.392, 8.056, 10.647], [3.073, 1.673, 8.405], [10.451, 10.489, 8.777], [8.333, 1.851, 8.248], [3.641, 4.043, 8.053], [6.462, 2.748, 3.747], [4.851, 3.672, 1.384], [4.688, 8.985, 6.561], [0.714, 5.781, 9.321], [2.795, 0.628, 5.968], [8.396, 7.837, 7.18], [4.227, 9.326, 1.391], [8.723, 1.652, 5.197], [9.704, 3.52, 10.351], [2.464, 7.642, 7.69], [7.466, 0.154, 3.207], [8.305, 8.25, 2.145], [9.15, 7.931, 9.985], [6.96, 10.029, 8.378], [5.674, 8.562, 3.672], [4.434, 2.846, 6.004], [7.512, 6.579, 4.604], [0.426, 0.192, 4.195], [10.278, 8.078, 3.585], [7.27, 3.951, 6.149], [2.521, 9.965, 9.892]], "Y": [[10.658, 6.048, 1.567], [3.743, 6.64, 10.335], [1.902, 3.44, 0.607], [0.197, 2.714, 7.0], [10.379, 10.738, 0.928], [10.203, 2.653, 2.72], [3.282, 0.804, 2.989], [1.618, 5.747, 5.483], [6.694, 4.851, 9.518], [5.551, 1.058, 10.309]]}}, "structure_relaxed_by_dft": {"cubic_cell_side_angstrom": 10.699, "positions_angstrom": {"N": [[8.638, 7.132, 3.437], [6.937, 9.241, 2.796], [1.906, 1.346, 7.194], [9.829, 1.212, 8.296], [0.895, 0.804, 2.706], [9.895, 8.687, 1.958], [10.518, 2.53, 0.563], [7.931, 7.617, 0.5], [6.938, 0.901, 8.462], [4.31, 2.704, 7.742], [3.642, 1.75, 5.04], [5.887, 3.22, 5.337], [9.392, 9.507, 9.719], [8.323, 2.626, 6.582], [1.999, 5.784, 8.066], [10.489, 9.251, 4.657], [10.272, 1.356, 5.034], [5.069, 7.932, 0.919], [3.466, 0.551, 9.487], [2.636, 8.342, 8.903]], "O": [[0.278, 4.031, 5.132], [2.702, 9.269, 0.639], [5.701, 9.132, 7.697], [0.303, 9.619, 7.362], [3.977, 7.435, 6.698], [1.568, 7.67, 6.186], [10.486, 4.35, 9.017], [8.134, 9.377, 7.327], [1.506, 5.507, 0.012], [6.048, 1.237, 3.224], [6.001, 6.888, 3.764], [7.779, 0.256, 4.803], [9.019, 4.791, 0.523], [1.033, 4.412, 2.502], [3.316, 4.33, 6.226], [4.352, 5.039, 8.947], [6.554, 9.506, 9.909], [4.719, 0.029, 1.303], [1.957, 10.515, 4.837], [6.893, 4.757, 7.427], [2.297, 3.235, 9.009], [0.998, 10.493, 9.736], [5.688, 3.18, 0.162], [8.496, 0.664, 2.176], [8.266, 3.075, 9.387], [7.77, 4.996, 4.934], [0.645, 6.912, 3.462], [8.084, 2.652, 3.968], [5.875, 6.844, 9.548], [5.451, 9.075, 5.093], [3.956, 4.978, 1.118], [5.892, 3.815, 2.69], [10.455, 6.919, 9.858], [9.776, 7.441, 6.486], [7.278, 7.265, 5.975], [4.085, 8.992, 3.034], [3.643, 10.1, 6.624], [8.275, 7.154, 8.593], [3.665, 2.552, 1.804]], "Si": [[0.207, 8.574, 6.17], [6.351, 7.987, 10.568], [3.01, 1.757, 8.393], [10.39, 10.379, 8.669], [8.288, 1.844, 8.206], [3.301, 4.29, 7.991], [6.411, 2.75, 3.786], [4.826, 3.679, 1.458], [4.694, 8.897, 6.502], [0.744, 5.688, 9.25], [2.787, 0.616, 5.989], [8.304, 7.778, 7.086], [4.179, 9.217, 1.372], [8.634, 1.576, 5.224], [9.591, 3.558, 10.314], [2.536, 7.394, 7.522], [7.352, 0.161, 3.193], [8.226, 8.236, 2.09], [9.078, 7.9, 9.859], [6.946, 9.949, 8.317], [5.593, 8.477, 3.608], [4.354, 2.911, 6.035], [7.442, 6.528, 4.525], [0.453, 0.137, 4.223], [10.178, 8.055, 3.515], [7.239, 3.959, 6.124], [2.511, 9.823, 9.721]], "Y": [[10.522, 6.098, 1.466], [3.692, 6.624, 10.303], [1.927, 3.402, 0.667], [0.224, 2.753, 6.946], [10.257, 0.127, 0.924], [10.309, 2.774, 3.055], [3.323, 0.767, 3.053], [1.693, 5.309, 4.537], [6.555, 4.805, 9.445], [5.508, 1.064, 10.241]]}}, "run_times": ["melt and quench on the learned potential PET-MAD-S 1.6 (with VASP's single points, to correct its pressure), 6 runs (96 to 104 atoms): 5,177 to 7,464 s each on 4 vCPUs (AMD EPYC).", "r²SCAN+rVV10 relaxation in VASP, 6 runs (96 to 104 atoms): 205 to 1,024 s each on 16 vCPUs (AMD EPYC, Intel Xeon).", "r²SCAN response to a field in VASP, 4 runs (96 to 101 atoms): 662 to 1,798 s each on 16 vCPUs (AMD EPYC, Intel Xeon).", "r²SCAN+rVV10 force constants in VASP, 4 runs (96 to 101 atoms): 414 to 732 s each on 16 vCPUs (AMD EPYC, Intel Xeon).", "r²SCAN+rVV10 elastic constants in VASP, 6 runs (96 to 104 atoms): 537 to 1,218 s each on 16 vCPUs (AMD EPYC, Intel Xeon).", "HSE06 levels in VASP, 4 runs (96 to 101 atoms): 149 to 223 s each on 16 vCPUs (AMD EPYC, Intel Xeon).", "r²SCAN optical spectrum in VASP, 4 runs (96 to 101 atoms): 440 to 911 s each on 16 vCPUs (AMD EPYC, Intel Xeon)."]}